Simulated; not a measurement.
{"formula": "Zr3Pd4", "space_group": "R-3", "property": "vacancy", "of": {"defect": "Pd vacancy", "site": ["Pd", "3a", 0, 0, 0], "charge": 0}, "method": {"name": "r²SCAN supercell, relaxed in a fixed cell", "program": "dft", "known_error": "In 25 pure metals the vacancy's energy was 0.3 eV from the measured one on average and up to 1.1 eV off; no alloy or metallic compound was checked, and of magnetic compounds only two oxides, whose O vacancies were 0.3 and 0.9 eV too high."}, "notes": ["It is in a supercell of 56 atoms that repeats every 10.4 Å.", "In the compound the chemical potential of Pd is at most its element's, and wherever it is lower, the vacancy costs less by as much.", "An element's sites are numbered in the order in which the structure lists them."], "values": {"formation_energy_with_its_atom_put_in_its_element_eV": 1.49, "the_same_with_no_atom_moved_eV": 1.64, "element_as": "fcc Pd (space group Fm-3m, ferromagnetic in r²SCAN, unlike the real metal; the moments lower that metal by about 10 meV per Pd atom)", "change_of_net_moment_muB": 0.0}, "structure": {"cell": {"a": 12.562, "c": 5.549}, "sites": [["Zr", "18f", 0.0426, 0.2164, 0.2236], ["Pd", "3a", 0, 0, 0], ["Pd", "3b", 0, 0, 0.5], ["Pd", "18f", 0.054, 0.2695, 0.7078]], "relaxed_in": "r²SCAN", "starting_structure": "a calculated one from the Materials Project"}, "ground_state": {"method": "r²SCAN", "program": "dft", "energy_above_hull_meV_per_atom": 19, "magnetic_order": "none"}, "notes_on_the_results": {"notes": ["Of the sites that DFT relaxed, the cheapest is Pd1.", "Relaxing moves the nearest atoms: 2 Pd by 0.04 Å inwards; 6 Zr by 0.05 Å inwards.", "A learned potential (PET-OMat) gave DFT its first guesses, and found no other low minimum by pushing the atoms around this vacancy. Also relaxed: Pd2 from a pushed guess, 0.23 eV higher (its largest move is Pd's 1.24 Å and its shortest new contact is Pd–Pd at 3.06 Å); Pd2 from its first guess, 0.46 eV higher (its largest move is Pd's 0.45 Å); Pd3, 0.79 eV higher (its largest move is Zr's 0.30 Å). That comparison is only on the relaxation's coarser k-points."]}, "run_times": {"this_property": ["The learned potential PET-OMat, relaxations of a supercell with a vacancy (55 atoms, 3 defect positions): 36 s on 16 vCPUs (AMD EPYC).", "r²SCAN relaxation in a fixed cell, 6 runs (3×3×3 k-mesh): from 22 s (56 atoms, 4 steps) to 3.6 min (55 atoms, 5 steps) on 16 vCPUs (Intel Xeon), summing to 7.9 min.", "r²SCAN single point, 15 runs: from 14 s (55 atoms, 3×3×3 k-mesh) to 2.2 min (55 atoms, 3×3×3 k-mesh, spin-polarised) on 16 vCPUs, summing to 17 min.", "r²SCAN single point (14 atoms, 108 k-points): 12 s on 4 vCPUs (Intel Xeon).", "Together these used 6.7 vCPU-hours.", "Its runs, timed or not, include those on the perfect crystal, but not any shared ones behind its element's energy."]}}